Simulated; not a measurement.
{"material": "amorphous SiO₂/largely crystalline HfO₂ with an oxide layer of 50% Dy and 50% Ga", "family": "dipole layers between amorphous silica and largely crystalline hafnia", "design": {"dopant": "Ga", "codopant": "Dy", "share": 50}, "added_cations_1e14_per_cm2": {"Dy": 3.63, "Ga": 3.63}, "method": "Learned potentials made this structure. NEP89 quenched the two films, and PET-MAD relaxed them, and then, with every mass set to 25 u, melted the middle of the stack at 5000 K, held it at 3200 K for 4.5 ps, cooled it to 1400 K in 9 ps and then to 100 K, and relaxed it. r²SCAN in our DFT code at 500 eV (PAW, Γ point, dipole correction) then relaxed it for up to 12 steps, towards 0.12 eV/Å. Atoms tagged 0 stayed where the potentials put them, and those tagged 2 moved as one body. The undoped stacks' and crystalline oxides' values were calculated beforehand in our DFT code, with the same PAW files. A threshold shift is the vacuum step of a blank, which is the same stack with a layer of HfO₂, less this stack's. The learned potential is poor for open 4f shells, so it melted Y in place of Dy, and only the DFT relaxation tells the two apart. There Dy is trivalent, with its 4f electrons held in the core, so their levels are left out of the gap.", "check_against_measurements": "This method missed its check: for six elements, differences between mean shifts were 0.32 V off, where 0.25 was allowed and predicting no change gives 0.44. That supports a large change's direction, and not its size. The other quantities are unchecked. Measured with Dy alone, in other stacks: about −0.25 V from a 1 nm cap, of which an unknown share reached the interface (Van Elshocht et al., Journal of Vacuum Science and Technology B 27, 209, 2009). No measured shift was compared for Ga.", "limits": "There is no silicon channel, gate metal or fixed charge, and the layer was put at the interface by hand. The potentials have no explicit long-range electrostatics. PET-MAD's energies favour large dipoles more than r²SCAN's do, so it probably exaggerates differences between layers. The slab's free faces can set its gap. The melt's height is fixed by an assumed volume for each oxide, which the added thickness mostly repeats.", "note": "This is one small glass. Its step scatters from glass to glass by 0.6 to 1.2 V, depending on the layer, so only the mean of many is a prediction. A state's shares are as our DFT code divides it among the atoms, and another division would give other shares.", "caution": "Some of these results are doubtful; see the notes after them.", "zero_of_the_shifts": "The blank only adds HfO₂ to HfO₂, which should shift nothing, yet its vacuum step lies 0.26 ± 0.05 V from that of the stack with no layer, for an unknown cause. So the zero of these shifts is unsure by about that much, and those from the blank were mostly more negative than the measured ones. This layer's mean shift is negative from the blank and positive from the stack with no layer, so the calculation doesn't show which way it moves a threshold.", "threshold_shift_of_all_cells_V": {"mean": -0.204, "standard_error": 0.069, "cells": 127, "mean_from_the_stack_with_no_layer": 0.061}, "r2SCAN": {"vacuum_step_hafnia_less_silica_eV": -1.643, "slab_gap_eV": 4.302, "highest_filled_state_shares": {"O": 0.95, "Si": 0.0, "Hf": 0.03, "Dy": 0.01, "Ga": 0.0}, "lowest_empty_state_shares": {"O": 0.43, "Si": 0.01, "Hf": 0.5, "Dy": 0.01, "Ga": 0.04}, "threshold_shift_V": 0.895, "largest_force_left_eV_per_angstrom": 0.072, "dopants": {"Dy": {"effective_coordination_number": 5.53, "oxygen_bond_angstrom": 2.264, "share_of_its_oxygens_on_Si": 0.25, "share_of_its_oxygens_on_Hf": 0.85}, "Ga": {"effective_coordination_number": 3.87, "oxygen_bond_angstrom": 1.835, "share_of_its_oxygens_on_Si": 0.64, "share_of_its_oxygens_on_Hf": 0.29}}, "Si_O_Si_bridges": 42, "oxygens_on_one_Si": 12, "O_O_bonds": 0}, "structure_from_the_learned_potentials": {"cell_angstrom": [10.5, 10.5, 29.0], "elements": "O Si Si O Si Si O O O O O O O O Si Si O Si O O Si O Si O O O O O O O O O Si Si Si Si O Si O O O O O O O O O Si Si Si O O Si O Si Si Si O O Si O Si O O O O O O O O Si O O O O Hf O Hf Hf O O Hf O O Hf O O O O O O O O O Hf O O O O Hf Hf O Hf Hf Hf O O Hf O Hf O O Hf Hf Hf O Hf O Hf Hf O Hf O O O O O O O O O O O O Hf O O Hf O O Hf Hf O O O O Dy O Ga O O O O Ga O Ga O Dy Dy O O Ga Dy O", "tags": "00111101010010011110101010000111100000111001111110000100010111100000100121211221211121122222111212121221122221222221121211111112212111122221121211111111111111111111", "positions_angstrom": [[3.792, 8.636, 7.781], [7.759, 6.128, 6.048], [9.748, 1.01, 9.508], [5.036, 2.811, 14.531], [10.462, 8.744, 8.999], [1.586, 10.202, 10.894], [2.529, 9.743, 5.852], [4.119, 5.046, 9.976], [0.84, 8.974, 7.656], [9.711, 7.348, 9.021], [9.82, 1.981, 8.184], [0.315, 0.647, 6.164], [0.948, 8.84, 10.283], [5.934, 2.507, 5.758], [5.158, 8.145, 8.523], [3.637, 3.331, 13.847], [7.464, 5.393, 12.553], [3.175, 1.232, 9.18], [5.352, 4.147, 17.46], [5.305, 6.587, 8.14], [6.936, 10.168, 16.401], [7.894, 6.068, 7.659], [6.573, 8.296, 11.29], [7.062, 10.428, 5.712], [2.976, 4.525, 14.791], [6.581, 5.103, 5.6], [7.075, 1.338, 7.91], [5.059, 8.904, 5.475], [7.426, 7.683, 5.639], [6.238, 0.594, 10.303], [2.594, 2.092, 13.826], [5.719, 3.019, 10.111], [8.518, 5.978, 11.389], [0.003, 4.905, 6.187], [1.467, 10.311, 6.937], [2.9, 5.617, 5.981], [6.392, 8.9, 7.78], [5.436, 4.038, 6.066], [1.748, 10.031, 12.462], [4.703, 10.375, 13.722], [8.633, 1.407, 10.621], [0.161, 3.307, 6.034], [8.515, 2.015, 5.861], [5.393, 8.373, 10.155], [5.829, 10.388, 17.554], [0.632, 0.943, 10.373], [3.064, 2.64, 10.008], [6.931, 6.472, 13.671], [6.022, 1.687, 9.151], [7.073, 1.446, 6.292], [10.377, 5.223, 7.786], [4.625, 1.343, 8.49], [3.629, 8.592, 6.146], [8.809, 5.105, 10.037], [6.535, 8.962, 6.141], [9.963, 1.967, 6.564], [4.356, 5.309, 8.405], [4.041, 3.722, 12.266], [9.2, 5.596, 5.466], [4.251, 3.567, 10.662], [3.059, 0.032, 10.266], [7.404, 0.684, 11.41], [9.404, 9.985, 9.037], [1.372, 5.433, 5.513], [4.016, 4.548, 5.394], [2.956, 5.472, 7.607], [5.168, 4.098, 7.681], [2.117, 0.875, 8.011], [7.157, 1.044, 15.512], [3.246, 7.139, 5.574], [9.157, 5.873, 8.639], [6.031, 7.696, 12.817], [4.248, 7.379, 23.606], [7.873, 4.841, 16.496], [0.751, 10.193, 23.561], [5.83, 7.107, 19.524], [2.703, 9.21, 17.93], [0.75, 3.573, 22.071], [4.251, 8.825, 22.084], [8.302, 3.692, 19.935], [6.003, 4.988, 21.589], [2.29, 4.689, 19.353], [7.13, 8.729, 19.813], [2.862, 1.373, 17.779], [4.25, 3.572, 22.073], [8.237, 9.472, 17.078], [2.346, 6.686, 17.348], [6.002, 10.238, 21.599], [0.75, 4.939, 23.546], [7.748, 10.193, 23.56], [7.752, 4.94, 23.546], [2.501, 4.987, 21.59], [7.444, 5.878, 19.075], [0.003, 5.0, 17.774], [2.537, 0.102, 19.377], [7.748, 2.135, 23.602], [2.191, 10.088, 15.177], [7.748, 7.38, 23.604], [5.936, 6.105, 14.844], [5.999, 6.235, 23.176], [1.119, 4.728, 16.096], [4.248, 2.133, 23.604], [0.75, 8.827, 22.086], [9.555, 2.158, 19.378], [4.372, 2.566, 18.328], [2.501, 2.458, 21.789], [9.5, 7.712, 21.794], [7.75, 8.826, 22.085], [9.499, 10.239, 21.604], [7.212, 3.965, 18.19], [5.999, 7.712, 21.793], [2.5, 10.239, 21.601], [9.499, 6.234, 23.176], [9.498, 0.992, 23.185], [2.5, 6.235, 23.176], [0.99, 8.991, 19.902], [9.675, 5.717, 19.425], [0.75, 2.135, 23.6], [9.701, 9.446, 18.594], [6.0, 0.988, 23.183], [2.698, 4.06, 17.501], [1.896, 8.296, 16.085], [8.759, 2.609, 17.623], [6.5, 8.939, 15.409], [0.667, 3.523, 19.947], [7.438, 9.584, 11.763], [6.312, 2.198, 18.829], [9.499, 2.46, 21.79], [4.254, 10.191, 23.558], [5.694, 7.184, 17.574], [4.251, 4.939, 23.546], [1.072, 6.304, 19.848], [9.388, 7.472, 18.507], [3.868, 3.545, 19.934], [2.534, 7.641, 19.234], [9.501, 4.987, 21.588], [5.998, 2.46, 21.79], [7.749, 3.574, 22.071], [2.501, 7.713, 21.794], [4.348, 0.89, 19.727], [6.284, 0.187, 19.473], [2.5, 0.99, 23.184], [0.532, 0.81, 18.829], [0.75, 7.379, 23.605], [0.424, 2.83, 16.004], [0.304, 9.414, 16.926], [4.325, 5.776, 16.341], [10.1, 4.667, 14.628], [9.982, 6.354, 13.942], [7.635, 7.212, 10.796], [7.142, 1.532, 12.746], [0.766, 6.869, 15.171], [9.879, 6.379, 12.138], [2.845, 0.315, 13.637], [8.285, 7.054, 14.412], [5.938, 1.302, 14.085], [3.906, 6.157, 19.484], [1.221, 0.952, 16.535], [7.704, 7.142, 16.686], [8.395, 0.511, 19.373], [3.682, 7.772, 15.168], [5.037, 8.643, 14.381], [8.787, 3.177, 15.496], [4.22, 8.691, 19.985]]}, "structure_after_r2SCAN": {"cell_angstrom": [10.5, 10.5, 29.0], "elements": "O Si Si O Si Si O O O O O O O O Si Si O Si O O Si O Si O O O O O O O O O Si Si Si Si O Si O O O O O O O O O Si Si Si O O Si O Si Si Si O O Si O Si O O O O O O O O Si O O O O Hf O Hf Hf O O Hf O O Hf O O O O O O O O O Hf O O O O Hf Hf O Hf Hf Hf O O Hf O Hf O O Hf Hf Hf O Hf O Hf Hf O Hf O O O O O O O O O O O O Hf O O Hf O O Hf Hf O O O O Dy O Ga O O O O Ga O Ga O Dy Dy O O Ga Dy O", "tags": "00111101010010011110101010000111100000111001111110000100010111100000100121211221211121122222111212121221122221222221121211111112212111122221121211111111111111111111", "positions_angstrom": [[3.792, 8.636, 7.781], [7.759, 6.128, 6.048], [9.748, 0.989, 9.491], [4.959, 2.534, 14.502], [10.449, 8.728, 8.979], [1.579, 10.153, 10.856], [2.529, 9.743, 5.852], [4.142, 5.034, 9.973], [0.84, 8.974, 7.656], [9.695, 7.339, 9.028], [9.82, 1.981, 8.184], [0.315, 0.647, 6.164], [0.953, 8.801, 10.235], [5.934, 2.507, 5.758], [5.158, 8.145, 8.523], [3.658, 3.138, 13.698], [7.421, 5.23, 12.376], [3.178, 1.225, 9.18], [5.367, 3.846, 17.234], [5.305, 6.587, 8.14], [6.92, 9.798, 16.182], [7.894, 6.068, 7.659], [6.571, 8.214, 11.233], [7.062, 10.428, 5.712], [2.965, 4.33, 14.592], [6.581, 5.103, 5.6], [7.075, 1.338, 7.91], [5.059, 8.904, 5.475], [7.426, 7.683, 5.639], [6.232, 0.566, 10.294], [2.606, 1.934, 13.5], [5.771, 3.01, 10.068], [8.472, 5.882, 11.275], [0.003, 4.905, 6.187], [1.467, 10.311, 6.937], [2.9, 5.617, 5.981], [6.392, 8.9, 7.78], [5.436, 4.038, 6.066], [1.698, 9.899, 12.412], [4.7, 10.169, 13.578], [8.635, 1.357, 10.615], [0.161, 3.307, 6.034], [8.515, 2.015, 5.861], [5.365, 8.365, 10.145], [5.768, 9.979, 17.297], [0.63, 0.903, 10.351], [3.09, 2.632, 10.005], [6.897, 6.263, 13.528], [6.03, 1.666, 9.142], [7.073, 1.446, 6.292], [10.377, 5.223, 7.786], [4.625, 1.343, 8.49], [3.629, 8.592, 6.146], [8.779, 5.005, 9.949], [6.535, 8.962, 6.141], [9.963, 1.967, 6.564], [4.356, 5.309, 8.405], [4.19, 3.659, 12.223], [9.2, 5.596, 5.466], [4.306, 3.546, 10.62], [3.058, 0.018, 10.261], [7.411, 0.61, 11.384], [9.393, 9.97, 9.011], [1.372, 5.433, 5.513], [4.016, 4.548, 5.394], [2.956, 5.472, 7.607], [5.168, 4.098, 7.681], [2.117, 0.875, 8.011], [7.149, 0.71, 15.369], [3.246, 7.139, 5.574], [9.157, 5.873, 8.639], [6.021, 7.521, 12.694], [4.256, 6.969, 23.289], [7.879, 4.444, 16.155], [0.759, 9.783, 23.244], [5.835, 6.692, 19.25], [2.709, 8.85, 17.674], [0.758, 3.163, 21.754], [4.259, 8.415, 21.767], [8.276, 3.295, 19.618], [6.01, 4.578, 21.272], [2.303, 4.29, 19.06], [7.161, 8.331, 19.526], [2.815, 1.046, 17.541], [4.258, 3.162, 21.756], [8.2, 9.089, 16.873], [2.312, 6.355, 17.076], [6.01, 9.828, 21.282], [0.758, 4.529, 23.229], [7.756, 9.782, 23.243], [7.76, 4.53, 23.229], [2.508, 4.577, 21.273], [7.449, 5.494, 18.723], [-0.009, 4.643, 17.483], [2.558, -0.257, 19.102], [7.756, 1.725, 23.285], [2.225, 9.902, 15.064], [7.756, 6.97, 23.287], [5.909, 5.827, 14.67], [6.007, 5.825, 22.859], [1.129, 4.46, 15.793], [4.256, 1.723, 23.287], [0.758, 8.416, 21.769], [9.553, 1.785, 19.084], [4.392, 2.204, 18.004], [2.509, 2.048, 21.472], [9.508, 7.302, 21.477], [7.758, 8.416, 21.768], [9.507, 9.829, 21.287], [7.242, 3.563, 17.841], [6.007, 7.302, 21.476], [2.507, 9.829, 21.284], [9.507, 5.823, 22.859], [9.506, 0.581, 22.868], [2.508, 5.824, 22.859], [0.99, 8.59, 19.611], [9.695, 5.343, 19.127], [0.758, 1.725, 23.283], [9.676, 9.068, 18.357], [6.007, 0.577, 22.866], [2.72, 3.715, 17.206], [1.899, 8.042, 15.86], [8.854, 2.214, 17.289], [6.492, 8.608, 15.166], [0.675, 3.13, 19.638], [7.427, 9.503, 11.726], [6.331, 1.803, 18.457], [9.507, 2.05, 21.473], [4.262, 9.781, 23.241], [5.683, 6.886, 17.326], [4.259, 4.528, 23.229], [1.085, 5.906, 19.566], [9.4, 7.094, 18.217], [3.883, 3.148, 19.627], [2.532, 7.26, 18.958], [9.509, 4.577, 21.271], [6.006, 2.049, 21.472], [7.757, 3.164, 21.754], [2.508, 7.303, 21.477], [4.367, 0.53, 19.435], [6.288, -0.194, 19.182], [2.508, 0.58, 22.866], [0.525, 0.423, 18.608], [0.758, 6.969, 23.288], [0.471, 2.558, 15.626], [0.264, 9.099, 16.68], [4.305, 5.481, 16.164], [10.101, 4.423, 14.341], [9.966, 6.146, 13.764], [7.607, 7.134, 10.688], [7.172, 1.441, 12.741], [0.764, 6.6, 14.971], [9.841, 6.305, 11.983], [2.862, 0.155, 13.534], [8.267, 6.803, 14.267], [5.916, 1.073, 14.01], [3.916, 5.767, 19.159], [1.102, 0.684, 16.37], [7.697, 6.767, 16.495], [8.372, 0.157, 19.111], [3.642, 7.498, 14.926], [4.986, 8.41, 14.197], [8.849, 2.844, 15.128], [4.236, 8.3, 19.687]]}, "notes_on_the_results": {"known_limit": "Where our DFT code holds a lanthanide's 4f shell in the core, it uses pslibrary's PAW files with an added f projector. That projector was set by agreement with VASP, so a repeat in VASP isn't wholly independent. "}, "run_times": ["melt and quench of 2 cells with the learned potential PET-MAD, 64 runs (164 atoms): 2,379 to 7,115 s each on 4 vCPUs (AMD EPYC, Intel Xeon).", "r²SCAN relaxation in our DFT code, 128 runs (164 atoms): 133 to 1,207 s each on 16 vCPUs (AMD EPYC, Intel Xeon).", "HSE06 single point in our DFT code, 4 runs (164 atoms): 446 to 975 s each on 16 vCPUs (AMD EPYC, Intel Xeon)."]}